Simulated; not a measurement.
{"formula": "Dy6FeSb2", "space_group": "P-62m", "property": "magnetic ground state among collinear orders", "method": {"name": "r²SCAN+rVV10", "program": "our DFT code", "known_error": "On metals of V to Ni other than oxides and halides in our tests, it told rightly whether a magnet has a net moment or is an antiferromagnet in 82 of 96, made strong magnets' net moments 14% too large on average, and gave moments to 13 of 22 that have no magnetic order. Its competing phases and elements may have used one too. Put on one zero, their energies agreed within 0.13 meV per atom in nine of ten, but about one magnetic run in fifty ended in another state."}, "notes": ["The moments are spins alone, and a site's is that within a sphere whose radius is about 0.4 of its atom's shortest bond.", "A label such as Dy1 counts that element's sites, in the structure's order.", "The values with spin–orbit coupling rest on a further run, with no atom moved and the spins started along c. All the others leave it out. That run, and the one without it on the same k-points, are VASP's in r²SCAN, since our DFT code can't add it with our PAW files that hold 4f electrons in the core. VASP's hold them there too.", "Moments that are too large can reverse the polarisation's sign, as they do in iron.", "Dy is calculated as trivalent, with its 4f electrons held in the core, so their moment and levels are left out. Its PAW file is pslibrary's, regenerated with an added f projector that was set by agreement with VASP.", "r²SCAN puts the magnetic metals Cr, Fe and Co too low in energy beside many of their compounds, so one that has been made can seem unstable, most of all where that element is among its competing phases.", "In our tests, without rVV10, r²SCAN made most magnetic metals' net moments too large, a few by over half. A weak moment can be several times too large, and even a large one may not be real.", "The ground state's values with spin–orbit coupling are our DFT code's without it, plus the changes that VASP finds in r²SCAN, since our DFT code can't add it with our PAW files that hold 4f electrons in the core."], "caution": "Some of these results are doubtful; see the notes after them.", "values": {"magnetic_order_without_4f_moments": "ferrimagnetic", "kind_of_order_is_decided_in_this_method": false, "net_moment_without_4f_moments_μB_per_formula_unit": 0.31, "magnetisation_without_4f_moments_T": 0.015, "site_moments_without_4f_moments_μB": {"Dy1": 0.17, "Dy2": 0.19, "Fe": -2.62}, "spin_polarisation_at_fermi_level_percent_without_4f_moments": -29, "with_spin_orbit": {"sizes_of_spin_moments_without_4f_moments_μB": {"Dy": 0.17, "Fe": 2.6}, "net_spin_moment_without_4f_moments_μB_per_formula_unit": 0.12}, "without_it_on_the_same_k_points": {"sizes_of_spin_moments_without_4f_moments_μB": {"Dy": 0.17, "Fe": 2.61}, "net_spin_moment_without_4f_moments_μB_per_formula_unit": 0.17}, "list_of_orders": [{"order": "parallel spins on Fe", "energy_meV_per_magnetic_atom": 0}, {"order": "spins opposed in none of the Fe–Fe pairs at 4.12 Å and 1/3 at 8.18 Å", "energy_meV_per_magnetic_atom": 6.4}, {"order": "spins opposed in none of the Fe–Fe pairs at 4.12 Å and 2/3 at 8.18 Å", "energy_meV_per_magnetic_atom": 40}, {"order": "spins opposed in all of the Fe–Fe pairs at 4.12 Å and none at 8.18 Å", "energy_meV_per_magnetic_atom": 122}]}, "structure": {"cell": {"a": 8.176, "c": 4.123}, "sites": [["Dy", "3f", 0.4035, 0, 0], ["Dy", "3g", 0.7623, 0, 0.5], ["Fe", "1a", 0, 0, 0], ["Sb", "2d", "1/3", "2/3", 0.5]], "relaxed_in": "r²SCAN+rVV10", "starting_structure": "a measured one from the Crystallography Open Database"}, "ground_state": {"method": "r²SCAN+rVV10", "program": "our DFT code", "energy_above_hull_meV_per_atom": 20}, "notes_on_the_results": {"notes": ["By their coarse meshes of k-points, the list's energies can be several meV off.", "The polarisation is averaged over about 0.1 eV, and is negative since it favours the minority spin.", "The magnetic order is undecided, since the lowest states are too close to rank with confidence. One of them has opposed spins and no net moment, and the values are for another. The sites' moments are largely cancelled by an opposed spin that is spread over the other atoms and between them.", "This is the lowest state found from six collinear starts. The list's distances and energies, per Fe, are from rougher runs with fewer k-points, on the structure relaxed from parallel spins. With the two compared states relaxed and with the full k-points, the best other state whose large spins aren't parallel lies 1.3 meV per Fe higher. The best other state turns over less often than the simplest orders do, as with two layers up and two down. Against parallel spins, one of the simplest lies at +39 meV per Fe with the full k-points, and any that had only a rougher run may lie lower. The list leaves out further states, from +123 up.", "Its lanthanide's own metal may have a lower magnetic order or stacking than we have counted, which could raise the energy above the hull slightly."]}}